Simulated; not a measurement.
{"material": "amorphous B₀.₆Si₀.₄N₁.₁₃ on 3C-SiC", "family": "amorphous insulators on silicon, germanium and other cubic channels", "design": {"channel": "3C-SiC", "host": "B", "guest": "Si", "share": 0.4, "nitrogen": 1}, "what": "one periodic stack of amorphous B₀.₆Si₀.₄N₁.₁₃ and 3C-SiC(001), with two interfaces", "formula": "B35C60N79Si93", "method": "A stack is periodic, with two abrupt interfaces on 3C-SiC(001), and has no native oxide, interlayer, hydrogen or fixed charge. Both of the channel's faces end in Si. The insulator has just enough extra anions to take the electrons of the faces' cut bonds. The insulator was melted and quenched between the faces by the learned potential PET-MAD, with every mass set to 25 u, under restraints that keep the channel whole, its back bonds free of anions, the anions apart and the film unpolarised. Then r²SCAN relaxed it for up to about eight steps at one k-point, with the channel's inner planes held, and lined up the two sides by the potentials at their atoms. The insulator's edges are medians over 4 cells of the glass alone, which PET-MAD quenched and r²SCAN relaxed. They are from PBE0 with 1/ε∞ of exact exchange, in one snapshot of PET-MAD's zero-point and 300 K vibrations. The channel's edges are HSE06's at r²SCAN's lattice, with the valence edge raised as spin–orbit coupling raises r²SCAN's. The code is our DFT code, but for the channel's lattice and spin–orbit shift and the glass's ε∞, which are VASP's.", "check_against_measurements": {"summary": "This method failed its check, against internal photoemission from one group on 12 channels and photoemission from seven groups on silicon. Between channels, a change in the insulator's conduction edge over the channel's valence edge was 0.68 eV off (root mean square), where 0.5 was allowed and predicting no change gives 0.70. A change of insulator was 0.69 eV off for electrons, against 0.64, and 0.87 for holes, against 0.92. Without silica, both were about twice as far off as predicting no change. Against internal photoemission, the conduction edges of insulators other than silica lay 0.5 eV too low on silicon, on average, and 0.5 eV too high on germanium. Barriers for holes were 0.7 eV too high on average, and Al₂O₃'s and HfO₂'s on silicon 0.9 to 2.3 eV too high. Nine of the alloy channels weren't compared, SiGe among them. The channel's gap, which the barrier for electrons subtracts, is unchecked, as are the density, the permittivity and the bonds.", "properties": {}}, "caveats": ["The potential feels no long-range field, and it sets where the ions near the interface end up, and so the interface's dipole. Melting eight pairs again in r²SCAN moved their mean barriers by up to 0.7 eV, and the standard errors leave that out.", "A stack has a gap if r²SCAN gives it over 0.3 eV at its one k-point. The others are averaged in, and the mean is unsound if they are the majority.", "By our own rule, a cell is partly crystallised if its cations' strongest Bragg peak is over half a perfect crystal's. Glassy ones have 0.15 to 0.4 of it, and some lie between.", "The hybrid's gaps of these glasses can miss those of real films by about 2 eV either way. Silica's is 9.9 eV against a measured 8.9 (Afanas'ev and Stesmans, 2000)."], "this_stack": {"electron_barrier_ev": 2.986, "hole_barrier_ev": -0.307, "r2scan_gap_at_one_k_point_ev": 0.896}, "mean_of_all_stacks": {"electron_barrier_ev": 2.772, "hole_barrier_ev": -0.095, "percent_with_a_gap": 60.0}, "partly_crystallised": false, "strongest_bragg_peak_of_the_cations": 0.182, "mean_atom_of_the_channel_faces": {"bonds_to_insulator_anions": 2.0, "bonds_to_insulator_cations": 0.0, "bonds_along_the_face": 0.0, "share_with_under_four_bonds": 0.0}, "largest_force_left_ev_angstrom": 0.041, "quench_ps": 13.8, "structure_from_learned_potential": {"lattice_angstrom": [[8.708, 4.354, 0.0], [-4.354, 8.708, 0.0], [0.0, 0.0, 29.808]], "sites_fractional": [["Si", 0.0098, 0.9976, 0.4416], ["Si", 0.3072, 0.1113, 0.4349], ["Si", 0.189, 0.411, 0.4391], ["Si", 0.4871, 0.5019, 0.4379], ["Si", 0.4085, 0.8036, 0.4358], ["Si", 0.7113, 0.897, 0.44], ["Si", 0.6016, 0.2023, 0.4366], ["Si", 0.8918, 0.2998, 0.4394], ["Si", 0.7818, 0.593, 0.4373], ["Si", 0.1064, 0.704, 0.4357], ["C", 0.2464, 0.261, 0.4022], ["C", 0.355, 0.9549, 0.4014], ["C", 0.4531, 0.6519, 0.4004], ["C", 0.5433, 0.3517, 0.4011], ["C", 0.657, 0.0483, 0.4036], ["C", 0.7514, 0.7483, 0.4024], ["C", 0.8448, 0.4484, 0.4015], ["C", 0.9495, 0.148, 0.4055], ["C", 0.0532, 0.853, 0.4023], ["C", 0.1435, 0.5531, 0.4003], ["Si", 0.0983, 0.2015, 0.366], ["Si", 0.2036, 0.9014, 0.3648], ["Si", 0.2995, 0.6008, 0.3645], ["Si", 0.3972, 0.3023, 0.3645], ["Si", 0.505, 0.0007, 0.365], ["Si", 0.6013, 0.6998, 0.3643], ["Si", 0.695, 0.4, 0.3647], ["Si", 0.8027, 0.1, 0.3657], ["Si", 0.9019, 0.7996, 0.3652], ["Si", 0.9954, 0.4996, 0.3646], ["C", 0.15, 0.05, 0.3287], ["C", 0.45, 0.15, 0.3287], ["C", 0.35, 0.45, 0.3287], ["C", 0.65, 0.55, 0.3287], ["C", 0.55, 0.85, 0.3287], ["C", 0.85, 0.95, 0.3287], ["C", 0.75, 0.25, 0.3287], ["C", 0.05, 0.35, 0.3287], ["C", 0.95, 0.65, 0.3287], ["C", 0.25, 0.75, 0.3287], ["Si", 0.0, 0.0, 0.2921], ["Si", 0.3, 0.1, 0.2921], ["Si", 0.2, 0.4, 0.2921], ["Si", 0.5, 0.5, 0.2921], ["Si", 0.4, 0.8, 0.2921], ["Si", 0.7, 0.9, 0.2921], ["Si", 0.6, 0.2, 0.2921], ["Si", 0.9, 0.3, 0.2921], ["Si", 0.8, 0.6, 0.2921], ["Si", 0.1, 0.7, 0.2921], ["C", 0.25, 0.25, 0.2556], ["C", 0.35, 0.95, 0.2556], ["C", 0.45, 0.65, 0.2556], ["C", 0.55, 0.35, 0.2556], ["C", 0.65, 0.05, 0.2556], ["C", 0.75, 0.75, 0.2556], ["C", 0.85, 0.45, 0.2556], ["C", 0.95, 0.15, 0.2556], ["C", 0.05, 0.85, 0.2556], ["C", 0.15, 0.55, 0.2556], ["Si", 0.1, 0.2, 0.2191], ["Si", 0.2, 0.9, 0.2191], ["Si", 0.3, 0.6, 0.2191], ["Si", 0.4, 0.3, 0.2191], ["Si", 0.5, 1.0, 0.2191], ["Si", 0.6, 0.7, 0.2191], ["Si", 0.7, 0.4, 0.2191], ["Si", 0.8, 0.1, 0.2191], ["Si", 0.9, 0.8, 0.2191], ["Si", 1.0, 0.5, 0.2191], ["C", 0.15, 0.05, 0.1826], ["C", 0.45, 0.15, 0.1826], ["C", 0.35, 0.45, 0.1826], ["C", 0.65, 0.55, 0.1826], ["C", 0.55, 0.85, 0.1826], ["C", 0.85, 0.95, 0.1826], ["C", 0.75, 0.25, 0.1826], ["C", 0.05, 0.35, 0.1826], ["C", 0.95, 0.65, 0.1826], ["C", 0.25, 0.75, 0.1826], ["Si", 0.0, 0.0, 0.1461], ["Si", 0.3, 0.1, 0.1461], ["Si", 0.2, 0.4, 0.1461], ["Si", 0.5, 0.5, 0.1461], ["Si", 0.4, 0.8, 0.1461], ["Si", 0.7, 0.9, 0.1461], ["Si", 0.6, 0.2, 0.1461], ["Si", 0.9, 0.3, 0.1461], ["Si", 0.8, 0.6, 0.1461], ["Si", 0.1, 0.7, 0.1461], ["C", 0.25, 0.25, 0.1096], ["C", 0.35, 0.95, 0.1096], ["C", 0.45, 0.65, 0.1096], ["C", 0.55, 0.35, 0.1096], ["C", 0.65, 0.05, 0.1096], ["C", 0.75, 0.75, 0.1096], ["C", 0.85, 0.45, 0.1096], ["C", 0.95, 0.15, 0.1096], ["C", 0.05, 0.85, 0.1096], ["C", 0.15, 0.55, 0.1096], ["Si", 0.0992, 0.2003, 0.0725], ["Si", 0.2004, 0.9024, 0.0719], ["Si", 0.3011, 0.6018, 0.0723], ["Si", 0.3999, 0.2995, 0.073], ["Si", 0.5002, 0.9963, 0.0724], ["Si", 0.5992, 0.6984, 0.0723], ["Si", 0.7007, 0.3981, 0.0731], ["Si", 0.8021, 0.0972, 0.0731], ["Si", 0.9006, 0.7988, 0.0733], ["Si", 0.9992, 0.498, 0.0731], ["C", 0.1506, 0.0542, 0.0339], ["C", 0.4493, 0.1467, 0.0365], ["C", 0.3497, 0.4501, 0.0359], ["C", 0.649, 0.547, 0.0357], ["C", 0.5506, 0.8458, 0.0332], ["C", 0.8531, 0.9466, 0.0361], ["C", 0.7536, 0.2479, 0.0368], ["C", 0.0454, 0.3479, 0.0351], ["C", 0.9494, 0.6476, 0.037], ["C", 0.2522, 0.7543, 0.034], ["Si", 0.9993, 0.0027, 0.9982], ["Si", 0.301, 0.1076, 0.9973], ["Si", 0.195, 0.4041, 0.0007], ["Si", 0.5014, 0.4934, 0.9984], ["Si", 0.4008, 0.8014, 0.9942], ["Si", 0.7068, 0.8893, 0.9986], ["Si", 0.6042, 0.1903, 0.0031], ["Si", 0.8973, 0.2969, 0.9967], ["Si", 0.8001, 0.5955, 0.0007], ["Si", 0.0972, 0.7016, 0.001], ["N", 0.0666, 0.833, 0.7087], ["Si", 0.81, 0.7275, 0.7674], ["N", 0.6066, 0.1515, 0.6667], ["B", 0.5161, 0.7608, 0.6736], ["B", 0.1578, 0.7347, 0.7321], ["N", 0.9274, 0.1406, 0.9643], ["N", 0.1713, 0.1135, 0.601], ["N", 0.366, 0.9069, 0.88], ["N", 0.7415, 0.5816, 0.902], ["N", 0.7023, 0.2207, 0.9015], ["Si", 0.6636, 0.6232, 0.8525], ["B", 0.2833, 0.6146, 0.493], ["N", 0.9413, 0.6399, 0.4754], ["N", 0.4534, 0.1639, 0.4662], ["Si", 0.6314, 0.8876, 0.5879], ["B", 0.6697, 0.4295, 0.6104], ["B", 0.0347, 0.8211, 0.9225], ["N", 0.9356, 0.1554, 0.6269], ["Si", 0.3538, 0.9469, 0.7319], ["N", 0.5219, 0.4462, 0.61], ["N", 0.7663, 0.7441, 0.9669], ["N", 0.6191, 0.8104, 0.6369], ["N", 0.8207, 0.8602, 0.7315], ["Si", 0.7813, 0.0883, 0.9315], ["Si", 0.2953, 0.3064, 0.9146], ["Si", 0.825, 0.2658, 0.8628], ["B", 0.4079, 0.2178, 0.7668], ["N", 0.6363, 0.0263, 0.8183], ["Si", 0.283, 0.465, 0.7295], ["N", 0.9772, 0.6867, 0.569], ["Si", 0.6793, 0.3916, 0.5069], ["Si", 0.4636, 0.5354, 0.6567], ["Si", 0.7208, 0.6699, 0.6476], ["N", 0.4059, 0.1641, 0.9044], ["B", 0.5825, 0.8313, 0.5163], ["B", 0.9246, 0.7709, 0.7032], ["N", 0.0307, 0.3828, 0.47], ["B", 0.7, 0.1391, 0.793], ["N", 0.5171, 0.3246, 0.5341], ["N", 0.4279, 0.4255, 0.9015], ["N", 0.9558, 0.9221, 0.5973], ["B", 0.677, 0.1652, 0.6258], ["Si", 0.3132, 0.8168, 0.5521], ["N", 0.7401, 0.3003, 0.6119], ["B", 0.0307, 0.326, 0.8826], ["N", 0.255, 0.6503, 0.5387], ["N", 0.8725, 0.9204, 0.4743], ["B", 0.4961, 0.4694, 0.7873], ["N", 0.4825, 0.8649, 0.5514], ["N", 0.9053, 0.4065, 0.8824], ["N", 0.8416, 0.4571, 0.5265], ["N", 0.9976, 0.0927, 0.72], ["N", 0.9944, 0.3973, 0.6074], ["N", 0.8334, 0.9675, 0.8903], ["N", 0.8874, 0.7337, 0.654], ["B", 0.5105, 0.9799, 0.7982], ["N", 0.7566, 0.748, 0.8216], ["Si", 0.8787, 0.7824, 0.5168], ["N", 0.9, 0.6273, 0.7342], ["B", 0.2391, 0.8276, 0.8852], ["B", 0.2359, 0.1921, 0.7049], ["N", 0.5576, 0.3347, 0.9718], ["B", 0.4557, 0.815, 0.8536], ["N", 0.7383, 0.2615, 0.4701], ["B", 0.8902, 0.2939, 0.6168], ["N", 0.9914, 0.1903, 0.8653], ["N", 0.4093, 0.555, 0.7619], ["N", 0.7489, 0.266, 0.8123], ["B", 0.0192, 0.2498, 0.7121], ["N", 0.7271, 0.1179, 0.7458], ["B", 0.6612, 0.1342, 0.7059], ["N", 0.8475, 0.4498, 0.9661], ["N", 0.5599, 0.8433, 0.4685], ["N", 0.186, 0.9301, 0.5335], ["N", 0.6587, 0.0406, 0.9694], ["N", 0.1626, 0.0659, 0.4658], ["Si", 0.1253, 0.9531, 0.5864], ["N", 0.2177, 0.8101, 0.6024], ["B", 0.1487, 0.6616, 0.5775], ["N", 0.1443, 0.552, 0.9703], ["N", 0.238, 0.0404, 0.7022], ["Si", 0.5394, 0.2857, 0.9168], ["B", 0.6341, 0.3529, 0.8068], ["Si", 0.4251, 0.7337, 0.7616], ["B", 0.2182, 0.0536, 0.5102], ["B", 0.0982, 0.9834, 0.7093], ["N", 0.2964, 0.2776, 0.7397], ["N", 0.7201, 0.0441, 0.5974], ["N", 0.4896, 0.8356, 0.7171], ["N", 0.6012, 0.6086, 0.6841], ["N", 0.3004, 0.3354, 0.59], ["N", 0.2662, 0.8033, 0.7546], ["Si", 0.1952, 0.4144, 0.6334], ["B", 0.4441, 0.3724, 0.5777], ["N", 0.2457, 0.2616, 0.9685], ["N", 0.3268, 0.4439, 0.6748], ["N", 0.974, 0.6853, 0.9115], ["N", 0.9781, 0.3704, 0.7296], ["N", 0.4494, 0.6421, 0.9658], ["Si", 0.8993, 0.5179, 0.5794], ["B", 0.827, 0.6858, 0.9255], ["Si", 0.8753, 0.0144, 0.7515], ["N", 0.515, 0.6942, 0.8727], ["N", 0.3276, 0.483, 0.4702], ["N", 0.0495, 0.8528, 0.9692], ["B", 0.2636, 0.6999, 0.6336], ["B", 0.8657, 0.0392, 0.6071], ["B", 0.0818, 0.1686, 0.6348], ["N", 0.1035, 0.899, 0.8851], ["N", 0.7509, 0.552, 0.6061], ["B", 0.4299, 0.2199, 0.5109], ["N", 0.4256, 0.0666, 0.7694], ["N", 0.6204, 0.499, 0.8142], ["N", 0.3081, 0.1584, 0.5311], ["B", 0.8305, 0.4715, 0.9181], ["N", 0.2492, 0.6777, 0.8949], ["N", 0.1783, 0.5866, 0.6192], ["B", 0.3824, 0.0117, 0.916], ["B", 0.937, 0.7801, 0.6121], ["Si", 0.4141, 0.6056, 0.9102], ["N", 0.6377, 0.5316, 0.4699], ["Si", 0.7676, 0.9222, 0.8379], ["B", 0.9483, 0.4879, 0.493], ["Si", 0.9918, 0.015, 0.8617], ["N", 0.1419, 0.5772, 0.7328], ["N", 0.9102, 0.9872, 0.8089], ["N", 0.48, 0.8341, 0.8064], ["N", 0.3562, 0.9663, 0.9626], ["B", 0.003, 0.513, 0.7324], ["Si", 0.1179, 0.5704, 0.9137], ["N", 0.2631, 0.7382, 0.4629], ["N", 0.7154, 0.8083, 0.539], ["B", 0.2615, 0.2029, 0.5748], ["N", 0.1345, 0.2544, 0.6715], ["N", 0.3912, 0.6966, 0.6525], ["N", 0.502, 0.3185, 0.7863], ["N", 0.1526, 0.3964, 0.8936]]}, "structure_after_r2scan": {"lattice_angstrom": [[8.708, 4.354, 0.0], [-4.354, 8.708, 0.0], [0.0, 0.0, 29.808]], "sites_fractional": [["Si", 0.0093, 0.9959, 0.4421], ["Si", 0.307, 0.1097, 0.4355], ["Si", 0.1905, 0.4087, 0.4393], ["Si", 0.4889, 0.5007, 0.4385], ["Si", 0.4086, 0.8022, 0.4367], ["Si", 0.7114, 0.896, 0.4408], ["Si", 0.6017, 0.2009, 0.437], ["Si", 0.8923, 0.2981, 0.4396], ["Si", 0.783, 0.5919, 0.4379], ["Si", 0.1065, 0.703, 0.4363], ["C", 0.2474, 0.2589, 0.4021], ["C", 0.3549, 0.9534, 0.4016], ["C", 0.4542, 0.6512, 0.4008], ["C", 0.5441, 0.3506, 0.4013], ["C", 0.657, 0.0473, 0.4036], ["C", 0.7521, 0.7474, 0.4027], ["C", 0.8453, 0.4479, 0.4016], ["C", 0.95, 0.147, 0.4052], ["C", 0.0538, 0.852, 0.4024], ["C", 0.144, 0.552, 0.4006], ["Si", 0.0988, 0.2009, 0.3662], ["Si", 0.2036, 0.9008, 0.3651], ["Si", 0.3, 0.6008, 0.3651], ["Si", 0.3978, 0.302, 0.3648], ["Si", 0.5045, 0.0, 0.3653], ["Si", 0.6016, 0.6996, 0.3647], ["Si", 0.6956, 0.4002, 0.365], ["Si", 0.8025, 0.0996, 0.366], ["Si", 0.9022, 0.7992, 0.3656], ["Si", 0.996, 0.4996, 0.3649], ["C", 0.15, 0.05, 0.3287], ["C", 0.45, 0.15, 0.3287], ["C", 0.35, 0.45, 0.3287], ["C", 0.65, 0.55, 0.3287], ["C", 0.55, 0.85, 0.3287], ["C", 0.85, 0.95, 0.3287], ["C", 0.75, 0.25, 0.3287], ["C", 0.05, 0.35, 0.3287], ["C", 0.95, 0.65, 0.3287], ["C", 0.25, 0.75, 0.3287], ["Si", 0.0, 0.0, 0.2921], ["Si", 0.3, 0.1, 0.2921], ["Si", 0.2, 0.4, 0.2921], ["Si", 0.5, 0.5, 0.2921], ["Si", 0.4, 0.8, 0.2921], ["Si", 0.7, 0.9, 0.2921], ["Si", 0.6, 0.2, 0.2921], ["Si", 0.9, 0.3, 0.2921], ["Si", 0.8, 0.6, 0.2921], ["Si", 0.1, 0.7, 0.2921], ["C", 0.25, 0.25, 0.2556], ["C", 0.35, 0.95, 0.2556], ["C", 0.45, 0.65, 0.2556], ["C", 0.55, 0.35, 0.2556], ["C", 0.65, 0.05, 0.2556], ["C", 0.75, 0.75, 0.2556], ["C", 0.85, 0.45, 0.2556], ["C", 0.95, 0.15, 0.2556], ["C", 0.05, 0.85, 0.2556], ["C", 0.15, 0.55, 0.2556], ["Si", 0.1, 0.2, 0.2191], ["Si", 0.2, 0.9, 0.2191], ["Si", 0.3, 0.6, 0.2191], ["Si", 0.4, 0.3, 0.2191], ["Si", 0.5, 1.0, 0.2191], ["Si", 0.6, 0.7, 0.2191], ["Si", 0.7, 0.4, 0.2191], ["Si", 0.8, 0.1, 0.2191], ["Si", 0.9, 0.8, 0.2191], ["Si", 1.0, 0.5, 0.2191], ["C", 0.15, 0.05, 0.1826], ["C", 0.45, 0.15, 0.1826], ["C", 0.35, 0.45, 0.1826], ["C", 0.65, 0.55, 0.1826], ["C", 0.55, 0.85, 0.1826], ["C", 0.85, 0.95, 0.1826], ["C", 0.75, 0.25, 0.1826], ["C", 0.05, 0.35, 0.1826], ["C", 0.95, 0.65, 0.1826], ["C", 0.25, 0.75, 0.1826], ["Si", 0.0, 0.0, 0.1461], ["Si", 0.3, 0.1, 0.1461], ["Si", 0.2, 0.4, 0.1461], ["Si", 0.5, 0.5, 0.1461], ["Si", 0.4, 0.8, 0.1461], ["Si", 0.7, 0.9, 0.1461], ["Si", 0.6, 0.2, 0.1461], ["Si", 0.9, 0.3, 0.1461], ["Si", 0.8, 0.6, 0.1461], ["Si", 0.1, 0.7, 0.1461], ["C", 0.25, 0.25, 0.1096], ["C", 0.35, 0.95, 0.1096], ["C", 0.45, 0.65, 0.1096], ["C", 0.55, 0.35, 0.1096], ["C", 0.65, 0.05, 0.1096], ["C", 0.75, 0.75, 0.1096], ["C", 0.85, 0.45, 0.1096], ["C", 0.95, 0.15, 0.1096], ["C", 0.05, 0.85, 0.1096], ["C", 0.15, 0.55, 0.1096], ["Si", 0.0993, 0.2007, 0.0726], ["Si", 0.2, 0.9026, 0.0719], ["Si", 0.3008, 0.6021, 0.0722], ["Si", 0.3998, 0.2999, 0.0729], ["Si", 0.4999, 0.9968, 0.0724], ["Si", 0.5988, 0.6987, 0.0723], ["Si", 0.7003, 0.3985, 0.0731], ["Si", 0.8019, 0.0978, 0.0731], ["Si", 0.9002, 0.7991, 0.0733], ["Si", 0.999, 0.4983, 0.0732], ["C", 0.1501, 0.0547, 0.0347], ["C", 0.4492, 0.1471, 0.037], ["C", 0.3489, 0.4504, 0.0364], ["C", 0.6482, 0.5473, 0.0363], ["C", 0.5496, 0.8464, 0.034], ["C", 0.8521, 0.9471, 0.0368], ["C", 0.753, 0.2486, 0.0375], ["C", 0.0452, 0.3483, 0.0359], ["C", 0.9486, 0.6475, 0.0375], ["C", 0.2511, 0.7545, 0.0347], ["Si", 0.9984, 0.0034, 0.9991], ["Si", 0.3009, 0.1079, 0.998], ["Si", 0.1944, 0.4042, 0.0014], ["Si", 0.5001, 0.494, 0.999], ["Si", 0.3998, 0.8019, 0.9949], ["Si", 0.7057, 0.8902, 0.9992], ["Si", 0.6039, 0.1913, 0.0037], ["Si", 0.8968, 0.2974, 0.9976], ["Si", 0.7992, 0.5954, 0.0013], ["Si", 0.0961, 0.7019, 0.0015], ["N", 0.0699, 0.8306, 0.7086], ["Si", 0.8134, 0.7243, 0.7675], ["N", 0.6138, 0.1472, 0.666], ["B", 0.5198, 0.7563, 0.6741], ["B", 0.1607, 0.7323, 0.732], ["N", 0.9259, 0.141, 0.966], ["N", 0.1736, 0.1093, 0.6015], ["N", 0.3654, 0.9064, 0.8812], ["N", 0.7408, 0.5827, 0.9035], ["N", 0.7027, 0.2245, 0.9032], ["Si", 0.6633, 0.6225, 0.8531], ["B", 0.2854, 0.6106, 0.4937], ["N", 0.9449, 0.6392, 0.4756], ["N", 0.4538, 0.1609, 0.4663], ["Si", 0.635, 0.8836, 0.5888], ["B", 0.6733, 0.4253, 0.6092], ["B", 0.0337, 0.8221, 0.9238], ["N", 0.9377, 0.1514, 0.6273], ["Si", 0.3552, 0.9446, 0.731], ["N", 0.526, 0.4412, 0.6099], ["N", 0.7653, 0.7453, 0.9684], ["N", 0.6236, 0.8065, 0.6377], ["N", 0.8242, 0.8572, 0.732], ["Si", 0.7809, 0.0893, 0.9318], ["Si", 0.2933, 0.3061, 0.9154], ["Si", 0.8236, 0.2671, 0.8627], ["B", 0.4087, 0.2155, 0.7663], ["N", 0.6356, 0.0251, 0.8184], ["Si", 0.2858, 0.4625, 0.7293], ["N", 0.9801, 0.6829, 0.5693], ["Si", 0.6817, 0.389, 0.5075], ["Si", 0.4684, 0.5307, 0.6568], ["Si", 0.725, 0.6648, 0.6481], ["N", 0.4058, 0.1652, 0.9061], ["B", 0.5849, 0.8285, 0.517], ["B", 0.9278, 0.7687, 0.7033], ["N", 0.0309, 0.3808, 0.4698], ["B", 0.6987, 0.1379, 0.7931], ["N", 0.5195, 0.3205, 0.5343], ["N", 0.4251, 0.426, 0.9036], ["N", 0.959, 0.9168, 0.5987], ["B", 0.6804, 0.1624, 0.6245], ["Si", 0.3143, 0.812, 0.5522], ["N", 0.7424, 0.2957, 0.6098], ["B", 0.0287, 0.3255, 0.8832], ["N", 0.2556, 0.645, 0.539], ["N", 0.8729, 0.9179, 0.4746], ["B", 0.4943, 0.4672, 0.7883], ["N", 0.4849, 0.8578, 0.5524], ["N", 0.9042, 0.4076, 0.883], ["N", 0.8442, 0.4568, 0.5257], ["N", 0.0006, 0.0905, 0.7205], ["N", 0.9968, 0.3916, 0.6061], ["N", 0.8317, 0.9675, 0.8912], ["N", 0.8913, 0.7278, 0.6544], ["B", 0.5112, 0.9786, 0.7977], ["N", 0.7575, 0.7458, 0.8222], ["Si", 0.8818, 0.78, 0.5179], ["N", 0.9049, 0.6243, 0.7353], ["B", 0.2381, 0.8281, 0.8863], ["B", 0.2378, 0.1908, 0.7044], ["N", 0.5567, 0.3361, 0.9732], ["B", 0.4558, 0.8146, 0.854], ["N", 0.7391, 0.2598, 0.4701], ["B", 0.8926, 0.2878, 0.6147], ["N", 0.989, 0.1897, 0.8672], ["N", 0.4096, 0.5534, 0.763], ["N", 0.7469, 0.2638, 0.8128], ["B", 0.0203, 0.2489, 0.7121], ["N", 0.728, 0.1166, 0.7463], ["B", 0.6645, 0.1332, 0.7058], ["N", 0.8471, 0.4492, 0.9671], ["N", 0.5607, 0.8416, 0.4693], ["N", 0.1885, 0.9272, 0.5339], ["N", 0.6587, 0.0426, 0.9706], ["N", 0.1621, 0.0642, 0.4665], ["Si", 0.1279, 0.9484, 0.5871], ["N", 0.2202, 0.8041, 0.6027], ["B", 0.1503, 0.6557, 0.5785], ["N", 0.1438, 0.5519, 0.9714], ["N", 0.2394, 0.0389, 0.7015], ["Si", 0.5387, 0.2878, 0.9176], ["B", 0.6322, 0.3495, 0.8076], ["Si", 0.4254, 0.732, 0.762], ["B", 0.22, 0.0507, 0.5107], ["B", 0.1005, 0.9809, 0.7089], ["N", 0.2958, 0.2747, 0.7401], ["N", 0.7236, 0.0401, 0.597], ["N", 0.4914, 0.8325, 0.7173], ["N", 0.6052, 0.6041, 0.6847], ["N", 0.3044, 0.3291, 0.5906], ["N", 0.2668, 0.8023, 0.7554], ["Si", 0.2014, 0.4084, 0.6339], ["B", 0.4469, 0.3675, 0.5781], ["N", 0.2453, 0.2614, 0.9698], ["N", 0.3329, 0.4379, 0.675], ["N", 0.9732, 0.6861, 0.9141], ["N", 0.9801, 0.3675, 0.7312], ["N", 0.447, 0.6426, 0.967], ["Si", 0.9023, 0.5139, 0.5794], ["B", 0.8257, 0.688, 0.9263], ["Si", 0.8759, 0.0132, 0.7511], ["N", 0.5153, 0.695, 0.874], ["N", 0.3296, 0.4799, 0.4702], ["N", 0.0491, 0.8538, 0.9705], ["B", 0.2673, 0.6936, 0.6339], ["B", 0.8689, 0.035, 0.6076], ["B", 0.0836, 0.1662, 0.6346], ["N", 0.1031, 0.9, 0.8872], ["N", 0.7538, 0.548, 0.606], ["B", 0.4313, 0.217, 0.511], ["N", 0.4268, 0.0644, 0.7689], ["N", 0.6161, 0.4943, 0.8171], ["N", 0.3108, 0.1541, 0.5314], ["B", 0.8293, 0.471, 0.9187], ["N", 0.2479, 0.678, 0.8961], ["N", 0.18, 0.5807, 0.6202], ["B", 0.3813, 0.0121, 0.9165], ["B", 0.9411, 0.7749, 0.6127], ["Si", 0.413, 0.6067, 0.9108], ["N", 0.6396, 0.5302, 0.4705], ["Si", 0.7661, 0.9208, 0.8377], ["B", 0.9509, 0.4869, 0.4928], ["Si", 0.99, 0.0145, 0.8618], ["N", 0.1451, 0.5747, 0.7328], ["N", 0.9091, 0.9871, 0.8096], ["N", 0.4797, 0.8329, 0.8073], ["N", 0.3561, 0.9668, 0.9637], ["B", 0.0065, 0.51, 0.7326], ["Si", 0.1166, 0.57, 0.9142], ["N", 0.2635, 0.7349, 0.4637], ["N", 0.7184, 0.8049, 0.5397], ["B", 0.2644, 0.1973, 0.5754], ["N", 0.1364, 0.2532, 0.6712], ["N", 0.3942, 0.6912, 0.6531], ["N", 0.4999, 0.3162, 0.7874], ["N", 0.1504, 0.3952, 0.8951]]}, "definitions": "The barrier for holes is the channel's valence edge less the insulator's, and that for electrons is the insulator's conduction edge less the channel's. By our own rule, the glass's valence edge passes over one filled level for every 20 anions, which in oxides usually puts it 0.2 to 0.7 eV under the highest, and with nitrogen can put it further. Its conduction edge passes over up to as many empty levels that are spread over fewer than ten atoms.", "run_times": ["r²SCAN and HSE06 on the channel's crystal in our DFT code (8 atoms): 9 s on 16 vCPUs (AMD EPYC).", "melt, quench and vibrations of the glass with PET-MAD, 6 runs (143 atoms): 1,501 to 4,120 s each on 4 vCPUs (AMD EPYC, Intel Xeon).", "r²SCAN relaxation of the glass in our DFT code, 4 runs (143 atoms): 183 to 341 s each on 16 vCPUs (Intel Xeon).", "levels of the glass in our DFT code, once with HSE06 and twice with dielectric-dependent PBE0, 4 runs (143 atoms): 163 to 369 s each on 16 vCPUs (AMD EPYC, Intel Xeon).", "r²SCAN relaxation of the glass in our DFT code, with no result, 2 runs: 175 to 1,071 s each on 16 vCPUs (AMD EPYC, Intel Xeon).", "melt and quench of the insulator on the channel with PET-MAD, 10 runs (267 atoms): 775 to 1,856 s each on 16 vCPUs (AMD EPYC, Intel Xeon).", "r²SCAN relaxation of the stack in our DFT code, 10 runs (267 atoms): 91 to 273 s each on 16 vCPUs (AMD EPYC, Intel Xeon)."]}